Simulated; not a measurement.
{"formula": "Bi2Si3O9", "space_group": "P6_3/m", "property": "point defect", "of": {"defect": "interstitial H"}, "method": {"name": "HSE06 supercell at one k-point, with the atoms held where r²SCAN left them after a search in PBEsol, and corrected for its size", "program": "VASP 6.6.1, with our DFT code for the band gap and the permittivities, and pydefect 0.10.1 for the correction", "known_error": "Hydrogen's levels were 0.09 eV from measured ones on average in eight semiconductors, though in wide gaps it came out deep where a shallow state is also seen."}, "notes": ["Charges from +1 to −1 were calculated, in a supercell of 84 atoms whose images lie 9.5 Å apart. There, at one mean-value k-point, away from Γ, VASP relaxed twelve defect structures with PBEsol, and then, with r²SCAN, the best at each charge that the defect held. A relaxation stops, often at its first step in the second functional, once it is predicted to gain under 4 meV more in the first or 8 meV in the second, and that gain is counted. One that runs out of steps may have up to 50 meV left. The size correction (after Kumagai and Oba) uses a static permittivity of 7.3 to 11.1 by axis.", "Only its likeliest places were calculated, so a lower one may have been missed. Only the nearest neighbours are listed, so longer bonds may be left out.", "In such a compound of Bi, HSE06's gap may be too wide as well as too narrow, and the levels' depths err with it.", "The remaining notes are on the crystal's structure and ground state.", "With spin–orbit coupling a gap in r²SCAN is usually too narrow, so it needn't be nearer the real one than the gap without."], "values": {"host_band_gap_eV": 5.09, "stable_charges": [1, -1], "transition_levels": [{"charges": "+1/-1", "above_valence_band_eV": 3.66, "below_conduction_band_eV": 1.43}]}, "structure": {"cell": {"a": 6.844, "c": 9.51}, "sites": [["Bi", "4f", "1/3", "2/3", 0.0252], ["Si", "6h", 0.2793, 0.0653, 0.25], ["O", "6h", 0.0565, 0.8102, 0.25], ["O", "12i", 0.0787, 0.6632, 0.6086]], "relaxed_in": "r²SCAN", "starting_structure": "a calculated one from the Materials Project"}, "ground_state": {"method": "r²SCAN", "program": "our DFT code", "energy_above_hull_meV_per_atom": 3, "magnetic_order": "none"}, "notes_on_the_results": {"notes": ["VASP then ran HSE06 on four of the defect's structures and on the perfect cell, with the atoms held. Those are the states that were stable in r²SCAN or might become so, and the hybrid hasn't tested any other charge. The valence-band top is the perfect cell's highest level, moved by r²SCAN's step from its k-point to the true top, and the gap of 5.1 eV is HSE06's by our DFT code. These values leave out spin–orbit coupling, which narrows the ground state's gap by 0.31 eV.", "As the Fermi level rises through the gap, the defect's charge goes from +1 to −1. (+1/−1) lies 3.66 eV above the valence-band top and 1.43 eV below the conduction-band bottom. It takes more than one electron at once (negative U), and there the charge 0 lies 0.66 eV higher.", "Counting from the valence-band top, the study from r²SCAN's energies, in the same gap, has (+1/−1) at 3.55 eV.", "At a charge of +1, it has 1 O at 0.98 Å. At a charge of −1, it has 2 Bi at 2.10 Å.", "The remaining notes are on the crystal's structure and ground state.", "Without spin–orbit coupling, a wide gap in r²SCAN of an oxide of Bi is typically within about 10% of the measured edge of absorption."]}, "run_times": {"this_property": ["Our DFT code, r²SCAN single point (28 atoms, 48 k-points): 11 s on 4 vCPUs (AMD EPYC).", "Our DFT code, r²SCAN single point (28 atoms, 144 k-points): 8 s on 16 vCPUs (AMD EPYC).", "Our DFT code, HSE06 single point (28 atoms, 18 k-points): 41 s on 16 vCPUs (AMD EPYC).", "Our DFT code, r²SCAN single point with band energies (28 atoms, 75 k-points, bands at 4 k-points): 20 s on 4 vCPUs (AMD EPYC).", "Our DFT code, r²SCAN DFPT Γ-point phonons, permittivity and Born charges with their ground state (28 atoms, 48 k-points, further k-points of its own for the field's response): 85 s on 16 vCPUs (Intel Xeon).", "pydefect, finite-size charge corrections, 20 runs: 2 to 4 s each on 4 vCPUs, summing to 47 s.", "Its runs, timed or not, include those on the perfect crystal, and the semilocal search for the defect's structures."]}}